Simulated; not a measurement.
{"formula": "LaOS", "space_group": "Cmce", "property": "quasiparticle band gap", "method": {"name": "G₀W₀ from r²SCAN, without phonons or spin–orbit coupling, but for the values that name the coupling", "program": "dft", "known_error": "In our tests on 25 oxides such as SnO₂, CaO and LaAlO₃, G₀W₀ from r²SCAN missed 12 measured band gaps by 0.4 eV on average, either way, and lay 0.3 above 13 edges of absorption."}, "notes": ["For the gap with spin–orbit coupling, each band edge is moved as the coupling moves it in r²SCAN.", "Excitons absorb light below this gap: by some tens of meV in a covalent semiconductor, by up to several tenths of an eV in an oxide, and by 1 to 4 eV where molecular ions or separate groups, such as NO₂⁻ or VO₄³⁻, hold them.", "The DFT code gives the quasiparticle levels, and our own scripts extrapolate them in plane waves and k-points and interpolate them onto a denser mesh of k-points.", "Coordinates of k are in the reciprocal axes of the conventional cell."], "structure": {"cell": {"a": 13.27, "b": 5.95, "c": 5.945}, "sites": [["La", "8d", 0.1612, 0, 0], ["O", "8e", 0.25, 0.2442, 0.25], ["S", "8f", 0, 0.1247, 0.625]], "relaxed_in": "r²SCAN", "starting_structure": "a calculated one from the Materials Project"}, "values": {"band_gap_eV": 3.06, "gap_type": "indirect", "valence_top_at": "zone-boundary point k = (1, 0, 0)", "conduction_bottom_at": "near k = (1, 0.25, 0.25)", "least_direct_gap_eV": 3.63, "least_direct_gap_at": "near k = (1, 0.21, 0.21)", "numerical_error_eV": 0.12, "quasiparticle_weight_at_valence_top": 0.78, "quasiparticle_weight_at_conduction_bottom": 0.8, "gap_between_the_same_states_in_r²SCAN_eV": 1.83, "gap_between_the_same_states_with_bare_exchange_eV": 8.7, "band_gap_with_spin_orbit_eV": 3.06, "least_direct_gap_with_spin_orbit_eV": 3.63}, "measured": ["Measured: band gap 2.56 eV (powder, diffuse reflectance).", "Measured: optical gap 2.56 eV (the onset of absorption within the sulphur pairs, at an unstated temperature, by diffuse reflectance, on a powder)."], "ground_state": {"method": "r²SCAN", "program": "dft", "energy_above_hull_meV_per_atom": 0, "band_gap_eV": 1.83, "magnetic_order": "none"}, "notes_on_the_results": {"notes": ["On 96 k-points, with the screening and the empty bands cut off at 100 eV, G₀W₀'s gap is an unconverged 3.03 eV. Extrapolating the mesh, from 27 and 96 points, changes that by 0.00 eV. Extrapolating the basis, by runs with harder PAW files and cutoffs of up to 260 eV on a coarser mesh, and by a remainder that is fitted to higher cutoffs in small cells, changes it by +0.03 eV. An edge lies between the mesh's points, where the correction is interpolated. The numerical error is about ±0.12 eV, mostly from carrying the basis's effect from the coarser mesh to the edge states.", "Spin–orbit coupling changes r²SCAN's gap by under 0.02 eV.", "The remaining notes are on the crystal's structure and ground state.", "The crystal's relaxation began in space group Pbcm with 24 atoms in the primitive cell, and ended within 0.03 Å of the higher symmetry of space group Cmce."]}, "run_times": {"this_property": ["G₀W₀@r²SCAN quasiparticle energies with their ground state, 5 runs (12 atoms): from 24 s (4 k-points, 579 bands, 100 eV screening cutoff) to 1.7 min (4 k-points, 1,176 bands, 165 eV screening cutoff) on 4 vCPUs (Intel Xeon), summing to 5.9 min.", "G₀W₀@r²SCAN quasiparticle energies with their ground state (12 atoms, 4 k-points, 2,280 bands, 260 eV screening cutoff): 56 s on 16 vCPUs (AMD EPYC).", "G₀W₀@r²SCAN quasiparticle energies with their ground state (12 atoms, 96 k-points, 579 bands, 100 eV screening cutoff): 95 s on 60 vCPUs (Intel Xeon).", "r²SCAN single point with band energies, 3 runs (12 atoms, 36 k-points): from 11 s (bands at 1 k-point) to 16 s (bands at 18 k-points) on 4 vCPUs (Intel Xeon), summing to 40 s.", "r²SCAN+SOC single point with band energies (12 atoms, 36 k-points, with a search for the band edges over many further k-points): 27 s on 16 vCPUs (AMD EPYC).", "Together these used 2.4 vCPU-hours."]}}